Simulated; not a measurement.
{"series": "addition to dangling bonds, as the site's atoms change (reaction: GeCl₂(g) → GeCl₂*; crystal: Si; face: (001)-2×1; cover of the other sites: none; site: neighbouring atoms of two dimers in one row)", "what_changes": "the site's atoms", "about": "These values are gathered from the members' own records, and the series may have further members that aren't given here. A pair of members is compared in the methods that have both. The methods disagree on it if two put it in opposite orders, each by more than any stated margin, and it's otherwise too close to tell if one is within that margin. Signs are counted likewise. A percentage is null where the mean size is within the margin. Agreement between methods doesn't show that they're right.", "quantities": [{"quantity": "the largest rise on the whole way from the reactants to the products, any desorption included, in eV", "methods_and_checks": ["Plane-wave PAW DFT on slabs in the DFT code, with no zero-point terms. A learned potential proposed the structures, r²SCAN+rVV10 converged them, and any other method is a single point on those. This sort of step missed our check against measurements. Against the measured activation energy of acetylene's sticking on Si(001), with zero-point terms added and the lowest of our mechanisms, r²SCAN+rVV10 was 0.50 eV too low (311% of its size). On the same structures the error was 0.48 eV (302%) in HSE06-D3(BJ), 0.41 eV (255%) in rev-vdW-DF2, 0.01 eV (6%) in RPBE. An apparent activation energy of sticking is only a rough measure of the saddle's energy from the gas. RPBE has no dispersion term, so can put a state that dispersion binds, as it does a large adsorbed molecule, far too high. The methods' agreement is therefore also counted without it."], "members": [{"member": "at neighbouring atoms of two dimers in one row (bare Ge and bare Ge)", "note": "No saddle was found. Its own record lists a doubt.", "r²SCAN+rVV10": 0.0}, {"member": "at neighbouring atoms of two dimers in one row (bare Si and bare Si)", "note": "No saddle was found. Its own record lists a doubt.", "r²SCAN+rVV10": 0.0}]}, {"quantity": "the reaction energy, in eV", "methods_and_checks": ["Plane-wave PAW DFT on slabs in the DFT code, with no zero-point terms. A learned potential proposed the structures, r²SCAN+rVV10 converged them, and any other method is a single point on those. This sort of step missed our check against measurements. Against the measured activation energy of acetylene's sticking on Si(001), with zero-point terms added and the lowest of our mechanisms, r²SCAN+rVV10 was 0.50 eV too low (311% of its size). On the same structures the error was 0.48 eV (302%) in HSE06-D3(BJ), 0.41 eV (255%) in rev-vdW-DF2, 0.01 eV (6%) in RPBE. An apparent activation energy of sticking is only a rough measure of the saddle's energy from the gas. RPBE has no dispersion term, so can put a state that dispersion binds, as it does a large adsorbed molecule, far too high. The methods' agreement is therefore also counted without it."], "members": [{"member": "at neighbouring atoms of two dimers in one row (bare Ge and bare Ge)", "note": "Its own record lists a doubt.", "r²SCAN+rVV10": -1.68, "HSE06-D3(BJ)": -1.71, "rev-vdW-DF2": -1.08, "RPBE": -0.46}, {"member": "at neighbouring atoms of two dimers in one row (bare Si and bare Si)", "note": "Its own record lists a doubt.", "r²SCAN+rVV10": -2.03, "HSE06-D3(BJ)": -2.05, "rev-vdW-DF2": -1.47, "RPBE": -0.87}], "agreement": {"margin": 0.03, "all methods but RPBE": {"on_each_member's_sign": {"agree": 2, "disagree": 0}, "on_each_pair's_order": {"agree": 1, "disagree": 0}}, "all methods": {"on_each_member's_sign": {"agree": 2, "disagree": 0}, "on_each_pair's_order": {"agree": 1, "disagree": 0}}, "HSE06-D3(BJ) against r²SCAN+rVV10": {"on_each_member's_sign": {"agree": 2, "disagree": 0}, "on_each_pair's_order": {"agree": 1, "disagree": 0}, "mean_difference": -0.025, "mean_absolute_difference_as_percent_of_the_mean_size": 1.3, "mean_absolute_difference_in_changes_between_members_as_percent_of_their_mean_size": 2.9}, "rev-vdW-DF2 against r²SCAN+rVV10": {"on_each_member's_sign": {"agree": 2, "disagree": 0}, "on_each_pair's_order": {"agree": 1, "disagree": 0}, "mean_difference": 0.58, "mean_absolute_difference_as_percent_of_the_mean_size": 31.3, "mean_absolute_difference_in_changes_between_members_as_percent_of_their_mean_size": 11.4}, "RPBE against r²SCAN+rVV10": {"on_each_member's_sign": {"agree": 2, "disagree": 0}, "on_each_pair's_order": {"agree": 1, "disagree": 0}, "mean_difference": 1.19, "mean_absolute_difference_as_percent_of_the_mean_size": 64.2, "mean_absolute_difference_in_changes_between_members_as_percent_of_their_mean_size": 17.1}}}]}